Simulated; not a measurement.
{"step": "Al(CH3CH(CH2)CH3)2(acac)* → Al(CH3CH(CH2)CH3)2* + acac*", "abbreviations": {"CH3CH(CH2)CH3": "isobutyl, C4H9", "acac": "acetylacetonate, C5H7O2"}, "face": "RuAl(110)", "about": "Part of a network of reactions for the thermal atomic layer deposition of RuAl on itself. The slab was cut from the crystal at rev-vdW-DF2's lattice (a = 2.993 Å), and is 6.3 Å thick, with its lowest 50% of atoms held and Al and Ru outermost. In rev-vdW-DF2 its surface energy is 42% above that of the lowest face that was tried, (100), at chemical potentials midway between those of the film's equilibria with its two neighbouring solids. In rev-vdW-DF2's tests of this slab with Cl, CO and an adatom, a finer k-mesh than the energies' moved an energy of adsorption by up to 0.007 eV (0.4%), a wider cell (where the site was the same) by 0.01 eV (0.6%), and more held layers by 0.05 eV (2.7%), where the percentages are of those energies' mean size. The clean slab has no moment in rev-vdW-DF2, but r²SCAN+rVV10 has a magnetic state that is 1 meV an atom lower, which isn't used.", "method": "Plane-wave PAW DFT in our DFT code. rev-vdW-DF2 made the structures and vibrations, from starts that learned potentials proposed, and r²SCAN+rVV10, optB88-vdW and RPBE are single points on those structures. optB88-vdW is close kin to rev-vdW-DF2, so their agreement shows little, and RPBE has no dispersion, so it binds large fragments too weakly. A star marks what is adsorbed. Each fragment is alone in its cell on a clean face, where a film that grows is crowded and rough. Energies are electronic, with no zero-point energy unless they say so. The slab is Al56Ru56, with its lowest 56 atoms held, in a cell of 1.77 nm² by 27.5 Å, with a dipole correction. Its k-mesh is 2×2 shifted for structures and 3×3 shifted for energies, which are extrapolated from a Gaussian smearing of 0.2 eV. Each energy had a search for lower electronic states. rev-vdW-DF2's also tested for a magnet, and the other methods have spin only where it found one. Wavenumbers are with the slab held still, so by the reduced mass the stretch of a bond to one of its atoms is too low, by up to about half where that atom is much the lighter. Reactants and products are each at their lowest found, and apart, from runs that aren't among those timed here. Free molecules and solids were relaxed in rev-vdW-DF2 too, in cells and meshes of their own, and each method has one cutoff for them and the slab. Atoms count as bonded within 1.22 times the sum of their covalent radii plus 0.1 Å, and hollows of different stacking aren't told apart.", "search": "The learned potential PET-MAD began 64 scans, and refined the lowest, which it also tried at 24 other places. Another learned potential climbed from 32 copies of the lowest tops. DFT tried 1 of the lowest paths, and a lower one may exist. Moves between sites and conformers are taken to be faster than the step. One calculator jumped between all these structures, which is the likely cause of any warning on its trajectory's energy.", "known_errors": ["Against 15 barriers of small molecules on Ru, Rh, Ir and NiAl, derived from measurements (three are those of functionals that match molecular beams, one of them RPBE), the mean absolute error was 0.41 eV (46% of the mean size) in rev-vdW-DF2, 0.50 (55%) in r²SCAN+rVV10, 0.35 (39%) in optB88-vdW and 0.16 (18%) in RPBE. On average rev-vdW-DF2 put the 7 from the gas 0.56 eV (77%) too low, the 5 splittings on the surface 0.29 eV (31%) too low and the 3 recombinations 0.28 eV (22%) too high. In rev-vdW-DF2, 29 differences between them of over 0.2 eV (0.87 on average) were 58% off, and 86% had the right sign. So rev-vdW-DF2 missed our pass mark (0.2 eV and 25%, with differences under 50% off and 85% right in sign). RPBE met it. Trends between faces are barely tested. No measured case had a halogen, a precursor or a large ligand, or was on Mo or a silicide.", "In all 26 whole reactions that were checked against tabulated enthalpies (of metal halides, carbonyls and RuO₄), all four methods put the way from the gaseous precursor to the film too far uphill, by a mean 1.6 to 1.9 eV a molecule (47% to 57% of the mean size). Their spread doesn't show this error, and how it's shared among the steps is unknown.", "A random 162 steps were searched again on PET-MAD alone, about three times as hard and from another seed. In rev-vdW-DF2 its top was over 0.1 eV lower (about 14% of a typical barrier) in 24, and that much higher in 11. Only 10 of the lower ones were converged saddles that lead to the products, and those were at most 0.5 eV lower.", "As a test of the program alone, VASP made r²SCAN+rVV10 single points on the same structures for 1099 steps of smaller fragments without spin. Its barriers differed from our DFT code's by a mean 0.004 eV (0.6% of their mean size), and by at most 0.03."], "outcome": "The top is a saddle that was converged on DFT's forces, with a negative curvature along its mode. DFT relaxations from its two sides gave the structures before and after it. Those could stop at 0.05 eV/Å, so either may be a shelf and no true minimum. It's the highest point of a path of several stages, not all of which DFT followed.", "top_above_the_reactants_eV": {"rev-vdW-DF2": 1.0, "r²SCAN+rVV10": 1.19, "optB88-vdW": 0.97, "RPBE": 0.92, "range": "0.27 eV, 26% of their mean size (0.22 eV without RPBE)"}, "top_above_the_free_molecule_eV": {"rev-vdW-DF2": -1.47, "r²SCAN+rVV10": -1.72, "optB88-vdW": -1.44, "RPBE": 1.53, "range": "3.25 eV, 211% of their mean size (0.28 eV without RPBE)", "signs": "differ, but only by RPBE's"}, "reaction_energy_eV": {"rev-vdW-DF2": 0.26, "r²SCAN+rVV10": 0.33, "optB88-vdW": 0.36, "RPBE": 0.09, "range": "0.27 eV, 104% of their mean size (0.10 eV without RPBE)", "signs": "agree"}, "rates": {"about": "By transition-state theory, at kT/h over the highest in free energy of the top and the two sides, with no tunnelling, diffusion or count of equivalent paths. Where two fragments meet, a constant is per site, and is to be multiplied by both coverages. The adsorbate's atoms vibrate harmonically on a rigid slab, with imaginary modes and those under 50 cm⁻¹ raised to that, which understates the entropy of what is loosely bound.", "°C": [200, 300, 400], "forward": {"rev-vdW-DF2_zero_point_change_to_the_top_eV": -0.01, "rev-vdW-DF2_prefactor_over_the_top_at_300_°C_per_s": "5.5e+13", "log10_rate_constant_per_s": {"rev-vdW-DF2": [3.1, 5.0, 6.4], "r²SCAN+rVV10": [1.0, 3.3, 5.0], "optB88-vdW": [3.3, 5.2, 6.6], "RPBE": [3.9, 5.7, 6.9], "range": [2.9, 2.4, 1.9], "range_without_RPBE": [2.3, 1.9, 1.6]}}, "backward": {"rev-vdW-DF2_zero_point_change_to_the_top_eV": -0.02, "rev-vdW-DF2_prefactor_over_the_top_at_300_°C_per_s": "7.1e+12", "log10_rate_constant_per_s": {"rev-vdW-DF2": [5.2, 6.5, 7.5], "r²SCAN+rVV10": [3.9, 5.5, 6.6], "optB88-vdW": [6.5, 7.6, 8.4], "RPBE": [4.2, 5.7, 6.8], "range": [2.6, 2.1, 1.8], "range_without_RPBE": [2.6, 2.1, 1.8]}}, "from_the_gas": {"about": "Of an ideal gas that is trapped at every collision, and then either leaves or takes this step, on 15 sites a nm².", "collisions_per_site_and_s_at_10_Pa": [5200.0, 4700.0, 4400.0], "log10_chance_per_collision": {"rev-vdW-DF2": [0.0, 0.0, 0.0], "r²SCAN+rVV10": [0.0, 0.0, 0.0], "optB88-vdW": [0.0, 0.0, 0.0], "RPBE": [-23.6, -20.8, -18.9], "range": [23.6, 20.8, 18.9], "range_without_RPBE": [0.0, 0.0, 0.0]}}}, "in_rev-vdW-DF2": {"apart": {"Al(CH3CH(CH2)CH3)2(acac)*": "H to 1 Ru (×2); C to 1 Ru (×3); O to 1 Al (×2); C to 1 Al and 1 Ru", "Al(CH3CH(CH2)CH3)2*": "Al to 2 Al and 2 Ru; C to 1 Ru", "acac*": "C to 1 Ru (×3); O to 1 Al; O to 1 Al and 1 Ru"}, "along_the_path": {"before": {"eV_against_the_top_on_the_structures_mesh": -0.42, "parting_Al1–O33_Å": 1.86, "bonded": "Al to 2 Al and 1 Ru; C to 1 Ru (×4); O to 1 Al; O to 1 Al and 1 Ru"}, "top": {"eV_against_the_top_on_the_structures_mesh": 0.0, "parting_Al1–O33_Å": 2.51, "bonded": "Al to 1 Ru; C to 1 Ru (×3); O to 1 Al; O to 1 Al and 1 Ru"}, "after": {"eV_against_the_top_on_the_structures_mesh": -0.11, "parting_Al1–O33_Å": 3.27, "bonded": "Al to 1 Al and 1 Ru; C to 1 Ru (×3); O to 1 Al and 1 Ru (×2)"}}, "at_the_top": {"bonds_to_the_slab_Å": {"Al1–Ru(s)": [2.49], "C32–Ru(s)": [2.15], "O33–Al(s)": [1.93], "C34–Ru(s)": [2.23], "C36–Ru(s)": [2.16], "O41–Al(s)": [1.89], "O41–Ru(s)": [2.2]}, "own_bonds_Å": {"Al1–C2": 2.0, "C2–C5": 1.54, "C5–C7": 1.53, "C5–C11": 1.54, "Al1–C15": 2.03, "C15–C18": 1.53, "C18–C20": 1.53, "C18–C24": 1.53, "C28–C32": 1.5, "C32–O33": 1.39, "C32–C34": 1.44, "C34–C36": 1.48, "C36–C37": 1.51, "C36–O41": 1.37}, "bader_charge_e": -0.95, "bader_charges_e": {"Al1": 2.05, "C2": -0.63, "C5": 0.08, "C7": 0.02, "C11": 0.03, "C15": -0.61, "C18": 0.09, "C20": -0.0, "C24": 0.02, "C28": 0.02, "C32": 0.44, "O33": -1.3, "C34": -0.13, "C36": 0.46, "C37": 0.03, "O41": -1.24}, "work_function_eV": {"clean": 4.91, "with_it": 4.3}, "d_band_centre_of_the_bonded_atoms_when_clean_eV": -0.83, "largest_move_of_a_slab_atom_Å": 0.19, "wavenumbers_cm-1": "119i 38 45 57 65 74 85 90 95 104 124 134 143 160 160 188 219 229 234 235 241 256 277 285 299 310 324 332 334 347 377 380 384 387 407 414 457 504 553 566 596 615 631 684 792 799 812 824 884 895 897 918 919 928 939 945 971 984 987 991 999 1027 1033 1093 1126 1129 1135 1141 1161 1168 1178 1221 1252 1269 1275 1287 1292 1295 1301 1339 1344 1345 1352 1354 1362 1370 1383 1387 1404 1417 1418 1419 1422 1423 1441 1442 1443 1445 2575 2616 2662 2860 2862 2875 2877 2901 2903 2920 2921 2922 2956 2966 2982 2987 2991 2992 3000 3000 3012 3017 3018 3022 3032", "structure_Å": "Al1 0.00 0.00 2.34; C2 0.61 1.24 3.79; H3 0.04 0.88 4.67; H4 0.32 2.29 3.64; C5 2.11 1.17 4.12; H6 2.45 0.11 4.10; C7 2.93 1.94 3.09; H8 2.66 3.01 3.07; H9 2.73 1.52 2.06; H10 4.02 1.85 3.25; C11 2.42 1.72 5.52; H12 1.88 1.15 6.29; H13 3.50 1.67 5.75; H14 2.11 2.77 5.59; C15 -0.34 -1.76 3.28; H16 -0.19 -2.61 2.59; H17 0.48 -1.83 4.02; C18 -1.69 -1.97 3.99; H19 -1.76 -1.26 4.84; C20 -2.85 -1.66 3.05; H21 -2.92 -0.59 2.81; H22 -2.72 -2.25 2.09; H23 -3.83 -1.98 3.45; C24 -1.81 -3.40 4.55; H25 -2.76 -3.54 5.10; H26 -0.98 -3.63 5.23; H27 -1.78 -4.13 3.73; C28 -3.90 2.41 2.77; H29 -4.49 3.33 2.95; H30 -3.70 1.91 3.73; H31 -4.55 1.70 2.18; C32 -2.61 2.70 2.05; O33 -1.86 1.58 1.76; C34 -1.99 3.99 2.09; H35 -2.62 4.76 2.57; C36 -0.57 4.40 2.04; C37 -0.07 5.27 3.17; H38 -0.04 4.68 4.11; H39 0.94 5.63 2.95; H40 -0.73 6.13 3.32; O41 0.36 3.52 1.56; Ru(s) 0.15 -0.18 -0.13; Ru(s) -2.51 3.37 0.01; Al(s) -2.31 0.66 0.12; Ru(s) -0.04 5.08 0.07; Al(s) 0.18 2.35 0.09"}}, "notes": ["Whatever has over nine atoms other than H is in a wider cell than the rest. Each energy is taken against its own cell's clean slab.", "In RPBE the reactant lies above the free molecule at this structure, so that method's rates here mean little.", "No barrier was sought between the gas and its adsorbed state."], "run_times": ["a search for a fragment's poses with the learned potential PET-MAD (153 atoms): 1,517 s on 16 vCPUs (AMD EPYC).", "a search for a step's saddles with the learned potential PET-MAD (153 atoms): 8,465 s on 16 vCPUs (AMD EPYC).", "rev-vdW-DF2 search for a saddle and its ends in our DFT code, with the learned potential PET-MAD choosing the steps (153 atoms): 2,998 s on 16 vCPUs (Intel Xeon).", "rev-vdW-DF2 relaxation of a slab in our DFT code (112 atoms): 59 s on 16 vCPUs (Intel Xeon).", "rev-vdW-DF2 single point on a slab in our DFT code, with a search for lower electronic states, 3 runs (112 to 153 atoms): 66 to 574 s each on 16 vCPUs (AMD EPYC, Intel Xeon).", "r²SCAN+rVV10 single point on a slab in our DFT code, with a search for lower electronic states, 2 runs (112 to 153 atoms): 235 to 380 s each on 16 vCPUs (AMD EPYC).", "optB88-vdW single point on a slab in our DFT code, with a search for lower electronic states, 2 runs (112 to 153 atoms): 93 to 145 s each on 16 vCPUs (AMD EPYC, Intel Xeon).", "RPBE single point on a slab in our DFT code, with a search for lower electronic states, 2 runs (112 to 153 atoms): 84 to 104 s each on 16 vCPUs (AMD EPYC, Intel Xeon).", "searches for saddles and their ends with a learned potential, and not DFT (153 atoms): 27 s on one shared H100.", "rev-vdW-DF2 force constants of an adsorbate by finite differences in our DFT code, 7 runs (153 atoms): 1,135 to 2,217 s each on 16 vCPUs (AMD EPYC, Intel Xeon)."]}